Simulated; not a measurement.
{"material": "amorphous SiO₂/largely crystalline HfO₂ with an oxide layer of 50% Mg and 50% Th", "family": "dipole layers between amorphous silica and largely crystalline hafnia", "design": {"dopant": "Th", "codopant": "Mg", "share": 50}, "added_cations_1e14_per_cm2": {"Mg": 3.63, "Th": 3.63}, "method": "Learned potentials made this structure. NEP89 quenched the two films, and PET-MAD relaxed them, and then, with every mass set to 25 u, melted the middle of the stack at 5000 K, held it at 3200 K for 4.5 ps, cooled it to 1400 K in 9 ps and then to 100 K, and relaxed it. r²SCAN at 500 eV (PAW, Γ point, dipole correction) then relaxed it for up to 12 steps, towards 0.12 eV/Å. Atoms tagged 0 stayed where the potentials put them, and those tagged 2 moved as one body. The undoped stacks' and crystalline oxides' values were calculated beforehand in the DFT code, with the same PAW files. A threshold shift is the vacuum step of a blank, which is the same stack with a layer of HfO₂, less this stack's.", "check_against_measurements": "This method missed its check: for six elements, differences between mean shifts were 0.32 V off, where 0.25 was allowed and predicting no change gives 0.44. That supports a large change's direction, and not its size. The other quantities are unchecked. No measured shift was compared for Th.", "limits": "There is no silicon channel, gate metal or fixed charge, and the layer was put at the interface by hand. The potentials have no explicit long-range electrostatics. PET-MAD's energies favour large dipoles more than r²SCAN's do, so it probably exaggerates differences between layers. The slab's free faces can set its gap. The melt's height is fixed by an assumed volume for each oxide, which the added thickness mostly repeats.", "note": "This is one small glass. Its step scatters from glass to glass by 0.6 to 1.2 V, depending on the layer, so only the mean of many is a prediction. A state's shares are as the DFT code divides it among the atoms, and another division would give other shares.", "zero_of_the_shifts": "The blank only adds HfO₂ to HfO₂, which should shift nothing, yet its vacuum step lies 0.26 ± 0.05 V from that of the stack with no layer, for an unknown cause. So the zero of these shifts is unsure by about that much, and those from the blank were mostly more negative than the measured ones.", "threshold_shift_of_all_cells_V": {"mean": -0.279, "standard_error": 0.066, "cells": 128, "mean_from_the_stack_with_no_layer": -0.014}, "r2SCAN": {"vacuum_step_hafnia_less_silica_eV": -2.264, "slab_gap_eV": 3.665, "highest_filled_state_shares": {"O": 0.94, "Si": 0.04, "Hf": 0.0, "Mg": 0.01, "Th": 0.0}, "lowest_empty_state_shares": {"O": 0.51, "Si": 0.01, "Hf": 0.34, "Mg": 0.04, "Th": 0.11}, "threshold_shift_V": -0.122, "largest_force_left_eV_per_angstrom": 0.113, "dopants": {"Mg": {"effective_coordination_number": 3.8, "oxygen_bond_angstrom": 2.007, "share_of_its_oxygens_on_Si": 0.53, "share_of_its_oxygens_on_Hf": 0.6}, "Th": {"effective_coordination_number": 5.36, "oxygen_bond_angstrom": 2.306, "share_of_its_oxygens_on_Si": 0.68, "share_of_its_oxygens_on_Hf": 0.37}}, "Si_O_Si_bridges": 38, "oxygens_on_one_Si": 20, "O_O_bonds": 0}, "structure_from_the_learned_potentials": {"cell_angstrom": [10.5, 10.5, 29.0], "elements": "O Si Si Si O O O Si O O O Si Si O Si O Si Si Si O Si O O Si O O O Si Si O O O O O Si O O Si O O Si O O O O Si O O Si O O O O Si O Si O O O Si Si O O Si O O O O O O O O Hf O O Hf O O O O Hf O O Hf Hf O Hf O O O Hf O Hf O O O O O Hf O Hf O O O Hf O O Hf O O Hf Hf O O Hf O O O O Hf Hf O O O O Hf O Hf O O Hf O O O Hf O O O Hf O Hf O O Hf O O O Mg O O O Th O Th O O O Mg O Mg O Th Th Mg", "tags": "11100011111001000110111001011001110001011000001100101011000001110010000121212211121221122211111221212111221211112122221122111122221211222222112111111111111111111111", "positions_angstrom": [[4.82, 3.635, 18.14], [4.507, 4.18, 13.468], [6.3, 7.521, 9.358], [1.159, 3.825, 6.134], [6.919, 7.622, 6.149], [6.469, 1.469, 6.371], [10.366, 4.179, 10.116], [10.112, 4.908, 11.562], [9.672, 0.931, 10.176], [8.523, 5.124, 11.64], [5.635, 9.362, 12.818], [8.874, 3.632, 6.459], [10.361, 4.846, 8.634], [2.544, 1.673, 15.01], [3.841, 4.795, 5.937], [1.033, 4.197, 7.72], [7.846, 0.888, 7.048], [8.076, 1.284, 10.097], [4.21, 9.698, 10.282], [4.77, 3.497, 5.538], [10.382, 5.444, 14.346], [1.282, 10.386, 10.907], [2.502, 10.237, 13.292], [8.081, 8.376, 7.033], [1.217, 0.791, 8.37], [7.21, 6.863, 17.94], [1.856, 8.238, 7.551], [2.699, 0.029, 14.896], [0.377, 0.051, 9.564], [8.982, 2.022, 6.752], [10.392, 9.069, 9.003], [4.305, 0.752, 10.855], [5.574, 8.809, 10.034], [0.505, 6.226, 11.568], [2.26, 1.358, 7.268], [3.602, 4.779, 7.537], [3.718, 9.927, 8.761], [7.182, 9.824, 12.341], [2.317, 4.683, 5.345], [7.724, 2.797, 10.202], [3.808, 2.288, 11.251], [7.567, 8.204, 8.592], [1.594, 2.268, 6.119], [10.159, 4.002, 5.508], [4.715, 6.122, 5.616], [6.066, 3.047, 6.422], [3.288, 8.631, 11.081], [7.238, 0.475, 11.239], [0.318, 7.854, 8.027], [0.245, 6.421, 8.8], [0.096, 4.249, 13.095], [8.157, 9.908, 6.492], [2.278, 2.381, 11.647], [4.162, 3.597, 8.479], [7.302, 0.222, 17.973], [4.979, 8.859, 14.222], [7.372, 3.883, 5.897], [3.384, 2.216, 8.08], [7.768, 0.681, 8.634], [3.17, 9.232, 7.384], [5.41, 7.195, 6.626], [4.2, 3.497, 10.103], [6.556, 6.366, 10.462], [1.048, 10.242, 12.498], [5.585, 6.609, 8.141], [2.811, 0.039, 6.491], [4.651, 2.834, 12.574], [9.612, 7.793, 6.906], [8.996, 4.578, 7.782], [4.389, 8.449, 6.694], [5.712, 3.369, 7.993], [3.152, 5.073, 13.275], [4.442, 0.054, 23.226], [1.956, 7.081, 17.534], [5.914, 0.055, 21.841], [0.376, 8.763, 17.126], [3.15, 8.812, 23.598], [8.434, 7.053, 21.647], [4.788, 1.346, 19.638], [7.723, 3.362, 17.832], [9.125, 3.108, 16.374], [8.438, 3.554, 21.648], [7.72, 8.761, 19.866], [4.442, 3.555, 23.229], [7.026, 5.307, 22.133], [10.286, 1.489, 16.49], [0.81, 5.421, 18.254], [5.909, 7.056, 21.839], [0.343, 1.804, 23.649], [0.343, 8.806, 23.652], [3.605, 2.616, 16.571], [9.778, 1.751, 19.814], [8.792, 3.561, 19.638], [9.997, 7.154, 18.092], [9.037, 6.243, 14.097], [3.189, 0.056, 21.64], [5.59, 8.803, 23.654], [1.692, 9.664, 15.842], [9.694, 3.554, 23.229], [0.213, 0.919, 13.318], [1.776, 5.309, 22.127], [10.373, 10.133, 18.531], [2.165, 8.841, 19.959], [4.604, 5.846, 19.756], [1.779, 1.806, 22.126], [0.658, 7.058, 21.836], [9.392, 9.26, 16.003], [7.029, 1.805, 22.134], [1.927, 1.668, 20.03], [7.355, 1.86, 20.027], [3.285, 0.129, 19.535], [8.485, 6.845, 19.494], [5.914, 3.556, 21.842], [1.193, 6.383, 14.554], [1.778, 8.807, 22.125], [0.663, 0.056, 21.836], [0.341, 5.306, 23.652], [5.588, 5.306, 23.655], [3.861, 7.675, 14.044], [0.71, 1.577, 18.381], [9.692, 7.055, 23.229], [8.44, 0.049, 21.649], [2.041, 5.417, 19.78], [7.895, 8.481, 11.838], [7.32, 5.166, 19.942], [8.54, 0.129, 19.553], [3.187, 3.557, 21.645], [9.697, 0.052, 23.228], [8.4, 5.307, 23.603], [8.403, 1.807, 23.604], [9.347, 0.392, 14.783], [3.147, 5.311, 23.598], [2.598, 1.106, 17.732], [10.223, 4.621, 15.74], [7.028, 8.805, 22.132], [3.182, 7.064, 21.643], [0.662, 3.557, 21.837], [3.15, 1.808, 23.598], [4.439, 7.057, 23.227], [5.591, 1.805, 23.655], [3.364, 7.249, 19.236], [9.849, 5.298, 19.75], [8.4, 8.804, 23.605], [6.09, 1.984, 18.324], [4.342, 3.9, 15.128], [2.313, 4.328, 17.061], [4.605, 6.804, 17.28], [3.739, 4.09, 19.812], [5.167, 1.445, 16.688], [4.24, 9.99, 15.144], [10.415, 3.494, 18.146], [3.237, 6.006, 15.701], [4.474, 9.008, 18.796], [7.291, 6.673, 12.84], [5.808, 5.113, 13.311], [8.344, 2.117, 14.944], [7.889, 10.253, 13.717], [5.881, 5.416, 18.389], [6.182, 8.193, 15.092], [7.201, 4.534, 10.229], [0.478, 8.786, 12.831], [2.157, 7.323, 12.404], [6.197, 8.702, 17.32], [1.425, 2.597, 13.294]]}, "structure_after_r2SCAN": {"cell_angstrom": [10.5, 10.5, 29.0], "elements": "O Si Si Si O O O Si O O O Si Si O Si O Si Si Si O Si O O Si O O O Si Si O O O O O Si O O Si O O Si O O O O Si O O Si O O O O Si O Si O O O Si Si O O Si O O O O O O O O Hf O O Hf O O O O Hf O O Hf Hf O Hf O O O Hf O Hf O O O O O Hf O Hf O O O Hf O O Hf O O Hf Hf O O Hf O O O O Hf Hf O O O O Hf O Hf O O Hf O O O Hf O O O Hf O Hf O O Hf O O O Mg O O O Th O Th O O O Mg O Mg O Th Th Mg", "tags": "11100011111001000110111001011001110001011000001100101011000001110010000121212211121221122211111221212111221211112122221122111122221211222222112111111111111111111111", "positions_angstrom": [[5.349, 3.617, 17.946], [4.878, 4.167, 13.259], [6.342, 7.487, 9.351], [1.159, 3.825, 6.134], [6.919, 7.622, 6.149], [6.469, 1.469, 6.371], [10.474, 4.169, 10.114], [10.249, 4.882, 11.553], [9.72, 0.982, 10.148], [8.673, 5.072, 11.743], [5.866, 9.396, 12.688], [8.874, 3.632, 6.459], [10.361, 4.846, 8.634], [2.914, 1.775, 14.901], [3.841, 4.795, 5.937], [1.033, 4.197, 7.72], [7.846, 0.888, 7.048], [8.137, 1.381, 10.042], [4.312, 9.728, 10.233], [4.77, 3.497, 5.538], [10.722, 5.51, 14.277], [1.35, 10.375, 10.844], [2.82, 10.432, 13.149], [8.081, 8.376, 7.033], [1.217, 0.791, 8.37], [7.744, 6.837, 17.716], [1.856, 8.238, 7.551], [3.036, 0.134, 14.745], [0.388, 0.052, 9.548], [8.982, 2.022, 6.752], [10.392, 9.069, 9.003], [4.447, 0.778, 10.767], [5.632, 8.801, 10.0], [0.554, 6.256, 11.56], [2.26, 1.358, 7.268], [3.602, 4.779, 7.537], [3.718, 9.927, 8.761], [7.402, 9.906, 12.266], [2.317, 4.683, 5.345], [7.776, 2.896, 10.144], [3.93, 2.28, 11.184], [7.567, 8.204, 8.592], [1.594, 2.268, 6.119], [10.159, 4.002, 5.508], [4.715, 6.122, 5.616], [6.066, 3.047, 6.422], [3.389, 8.715, 11.095], [7.346, 0.604, 11.243], [0.318, 7.854, 8.027], [0.245, 6.421, 8.8], [0.348, 4.259, 13.077], [8.157, 9.908, 6.492], [2.414, 2.41, 11.59], [4.162, 3.597, 8.479], [7.847, 0.227, 17.734], [5.219, 8.884, 14.07], [7.372, 3.883, 5.897], [3.384, 2.216, 8.08], [7.768, 0.681, 8.634], [3.17, 9.232, 7.384], [5.41, 7.195, 6.626], [4.27, 3.556, 10.103], [6.666, 6.409, 10.512], [1.358, 10.189, 12.432], [5.585, 6.609, 8.141], [2.811, 0.039, 6.491], [4.862, 2.754, 12.474], [9.612, 7.793, 6.906], [8.996, 4.578, 7.782], [4.389, 8.449, 6.694], [5.712, 3.369, 7.993], [3.551, 5.104, 13.123], [5.042, 0.057, 23.0], [2.461, 7.092, 17.308], [6.514, 0.058, 21.615], [0.771, 8.736, 16.878], [3.749, 8.815, 23.372], [9.034, 7.057, 21.42], [5.39, 1.282, 19.403], [8.241, 3.394, 17.651], [9.617, 3.131, 16.21], [9.038, 3.558, 21.422], [8.268, 8.756, 19.626], [5.042, 3.558, 23.002], [7.626, 5.311, 21.906], [10.684, 1.456, 16.324], [1.329, 5.41, 18.032], [6.509, 7.059, 21.612], [0.943, 1.808, 23.423], [0.942, 8.809, 23.425], [4.157, 2.652, 16.362], [10.346, 1.725, 19.595], [9.367, 3.541, 19.428], [10.504, 7.121, 17.877], [9.368, 6.324, 14.111], [3.789, 0.059, 21.414], [6.19, 8.807, 23.428], [2.012, 9.762, 15.661], [10.294, 3.558, 23.003], [0.459, 0.836, 13.262], [2.376, 5.312, 21.901], [10.899, 10.094, 18.317], [2.745, 8.84, 19.741], [5.16, 5.845, 19.553], [2.379, 1.81, 21.899], [1.258, 7.061, 21.61], [9.669, 9.225, 15.918], [7.629, 1.808, 21.908], [2.495, 1.664, 19.801], [7.924, 1.863, 19.799], [3.854, 0.125, 19.3], [9.021, 6.826, 19.273], [6.514, 3.559, 21.615], [1.577, 6.396, 14.422], [2.378, 8.81, 21.898], [1.263, 0.06, 21.609], [0.94, 5.31, 23.425], [6.187, 5.309, 23.428], [4.091, 7.732, 13.875], [1.253, 1.538, 18.148], [10.292, 7.059, 23.002], [9.04, 0.052, 21.422], [2.591, 5.428, 19.553], [8.16, 8.594, 11.723], [7.878, 5.158, 19.736], [9.087, 0.125, 19.324], [3.787, 3.56, 21.418], [10.297, 0.056, 23.001], [9.0, 5.311, 23.376], [9.003, 1.81, 23.377], [9.61, 0.389, 14.694], [3.747, 5.314, 23.372], [3.166, 1.117, 17.515], [10.682, 4.718, 15.702], [7.627, 8.809, 21.905], [3.782, 7.068, 21.416], [1.261, 3.561, 21.61], [3.75, 1.811, 23.371], [5.039, 7.06, 23.0], [6.19, 1.808, 23.428], [3.924, 7.244, 19.003], [10.398, 5.288, 19.535], [9.0, 8.808, 23.378], [6.642, 1.972, 18.083], [4.875, 3.984, 14.927], [2.859, 4.347, 16.87], [5.115, 6.803, 17.099], [4.246, 4.119, 19.568], [5.73, 1.5, 16.416], [4.552, 10.031, 15.016], [10.984, 3.462, 17.954], [3.694, 6.056, 15.521], [5.049, 9.009, 18.559], [7.643, 6.796, 12.776], [6.188, 4.986, 12.799], [8.744, 2.186, 14.808], [8.094, 10.26, 13.683], [6.423, 5.394, 18.188], [6.426, 8.133, 14.886], [6.983, 4.438, 10.787], [0.929, 8.716, 12.861], [2.422, 7.15, 12.212], [6.746, 8.682, 17.104], [1.614, 2.539, 13.253]]}, "run_times": ["melt and quench of 2 cells with the learned potential PET-MAD, 64 runs (164 atoms): 2,047 to 6,307 s each on 4 vCPUs (AMD EPYC, Intel Xeon).", "r²SCAN relaxation, 128 runs (164 atoms): 174 to 1,179 s each on 16 vCPUs (AMD EPYC, Intel Xeon).", "HSE06 single point, 4 runs (164 atoms): 700 to 747 s each on 16 vCPUs (AMD EPYC)."]}